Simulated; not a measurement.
{"fragment": "Al(CH3)3", "formula": "AlC3H9", "covered_by": "CH3*, 12 in the cell, or 8.6 a nm²", "face": "Al₃Ta(110)", "about": "Part of a network of reactions for the thermal atomic layer deposition of Al3Ta on itself. The slab was cut from the crystal at rev-vdW-DF2's lattice (a = 3.846, c = 8.550 Å), and is 8.1 Å thick, with its lowest 57% of atoms held and Al outermost. In rev-vdW-DF2 it had the lowest surface energy of 23 endings of 9 low-index faces that aren't polar, each in its smallest cell, at chemical potentials midway between those of the film's equilibria with its two neighbouring solids. In rev-vdW-DF2's tests of this slab with Cl, CO and an adatom, a finer k-mesh than the energies' moved an energy of adsorption by up to 0.01 eV (0.7%), a wider cell (where the site was the same) by 0.01 eV (0.6%), and more held layers by 0.04 eV (2.3%), where the percentages are of those energies' mean size.", "method": "Plane-wave PAW DFT in our DFT code. rev-vdW-DF2 made the structures and vibrations, from starts that learned potentials proposed, and r²SCAN+rVV10, optB88-vdW and RPBE are single points on those structures. optB88-vdW is close kin to rev-vdW-DF2, so their agreement shows little. RPBE has no dispersion, so it binds large fragments too weakly, to the slab and to each other. A star marks what is adsorbed. Energies are electronic, with no zero-point energy unless they say so. PET-MAD ran with D3 dispersion. The slab is Al66Ta18, with its lowest 48 atoms held, in a cell of 1.40 nm² by 27.5 Å, with a dipole correction. Its k-mesh is 2×2 shifted for structures and 3×3 for energies, which are extrapolated from a Gaussian smearing of 0.2 eV. Each energy had a search for lower electronic states. rev-vdW-DF2's also tested for a magnet, and the other methods have spin only where it found one. In a bond or a structure the slab's atoms are marked (s) and the layer's (l), and z is from the slab's highest atom under the layer alone. Atoms count as bonded within 1.22 times the sum of their covalent radii plus 0.1 Å, and hollows of different stacking aren't told apart. Wavenumbers are with the slab held still, so by the reduced mass the stretch of a bond to one of its atoms is too low, by up to about half where that atom is much the lighter. The layer is held still too, so the stretch of a heavy atom's bond to one of its light atoms can be several times too low. The layer's copies are spectators, and whatever the equation names is added to them. Every structure has that same count, which stay whole on the slab but are arranged anew, and its energy is taken against the layer alone, as its own search arranged it, which needn't be the lowest way. What is added can squeeze the spectators into the rest of a small cell, which can cost more than on a wide face at this coverage. Only a metal atom that is added, bare or in a complex, may bond to spectators, and not if one of its ligands is their like. Any other bond to one counts as another species, and so as another step. Whether such a layer would form, or last at a process's temperature, isn't tested here.", "the_layer_alone_in_rev-vdW-DF2": {"copies_by_their_bonds": {"C to 1 Al": 9, "C to 1 Al and 1 Ta; H to 1 Ta": 3}}, "known_errors": ["Against 9 binding energies of H, O and small molecules on Ru, Rh and Ir, derived from measurements, the mean absolute error was 0.33 eV (29% of the mean size) in rev-vdW-DF2, 0.49 (43%) in r²SCAN+rVV10, 0.33 (29%) in optB88-vdW and 0.29 (25%) in RPBE. In rev-vdW-DF2, all of them were too strong. RPBE's error is mostly that of NH₃ and two alkanes, which it binds too weakly or not at all. In rev-vdW-DF2, 7 differences between them of over 0.2 eV (0.61 on average) were 25% off, and 100% had the right sign. So rev-vdW-DF2 missed our pass mark (0.2 eV and 25%, with differences under 50% off and 85% right in sign). Trends between faces are barely tested. No measured case had a halogen, a precursor or a large ligand, or was on Mo or a compound.", "In all 26 whole reactions that were checked against tabulated enthalpies (of metal halides, carbonyls and RuO₄), all four methods put the way from the gaseous precursor to the film too far uphill, by a mean 1.6 to 1.9 eV a molecule (47% to 57% of the mean size). Their spread doesn't show this error, and how it's shared among the steps is unknown.", "That check is of clean faces. Among spectators only two values were checked, water's binding among O on Ru and CO's barrier to burning among O on Rh (with 0.44 of a layer, against the measured 0.5), and the mean absolute error was 0.18 eV (20% of the mean size) in rev-vdW-DF2, 0.33 (37%) in r²SCAN+rVV10, 0.18 (21%) in optB88-vdW and 0.27 (30%) in RPBE. These are too few for a pass.", "A lower arrangement may exist. A fragment that is no step's reactant has seldom had such a start.", "Of 161 random states and tops on covered faces, a search twice as long from another seed found one lower by over 0.1 eV for 29 (18%), by 1.12 eV at most, and only a higher one for 25. It found one for 1 of the 2 that had none.", "In 14 random cases with no spin in the narrower cells, VASP's r²SCAN+rVV10 gave the saddles' heights over their two ends within 0.008 eV of this program's on average (1.0% of their mean size), and 0.04 eV at worst."], "search": "The learned potential PET-MAD relaxed 56 starts, and then 48 changes to the lowest. The starts brought the free molecule down onto the layer or into a hole in it, or took its poses from the clean face, so a lower form may lie behind a barrier. Some were set aside, as it bonded to a spectator (22 starts); one of the slab's atoms left its site (9 starts); it broke up (2 starts). Another learned potential relaxed the lowest again. DFT relaxed 5 of the proposed structures.", "reaction": "Al(CH3)3(g) → Al(CH3)3*", "its_energy_eV": {"covered": {"rev-vdW-DF2": -0.5, "r²SCAN+rVV10": -0.55, "optB88-vdW": -0.65, "RPBE": 0.16, "range": "0.81 eV, 174% of their mean size (0.15 eV without RPBE)", "signs": "differ, but only by RPBE's"}, "clean": {"rev-vdW-DF2": -1.18, "r²SCAN+rVV10": -1.39, "optB88-vdW": -1.12, "RPBE": -0.26}}, "rise_from_the_clean_face_eV": {"rev-vdW-DF2": 0.68, "r²SCAN+rVV10": 0.84, "optB88-vdW": 0.48, "RPBE": 0.42, "range": "0.42 eV, 69% of their mean size (0.36 eV without RPBE)", "signs": "agree"}, "in_rev-vdW-DF2": {"bonded": "it lies clear of the slab", "bonded_on_the_clean_face": "Al to 2 Al and 1 Ta; C to 1 Al (×2)", "bonds_to_the_slab_Å": "none, and the nearest contact is 4.63 Å", "own_bonds_Å": {"Al1–C2": 1.97, "Al1–C6": 1.97, "Al1–C10": 1.98}, "bader_charge_e": -0.01, "bader_charges_e": {"Al1": 2.26, "C2": -0.71, "C6": -0.72, "C10": -0.71}, "work_function_eV": {"the_layer_alone": 4.65, "with_it": 4.88}, "wavenumbers_cm-1": "37 38 41 74 105 107 117 130 135 167 169 181 505 551 553 564 625 631 684 726 730 1180 1182 1185 1398 1399 1400 1408 1409 1414 2910 2917 2921 2970 2978 2979 2996 2997 3001", "to_the_nearest_spectators_Å": ["H4–H(l) 2.37", "H5–H(l) 2.44", "H9–H(l) 2.47"], "structure_Å": "Al1 0.00 0.00 4.71; C2 -1.41 -1.34 5.03; H3 -1.54 -1.50 6.12; H4 -2.39 -1.04 4.64; H5 -1.16 -2.33 4.61; C6 1.89 -0.54 4.82; H7 2.08 -1.54 4.39; H8 2.20 -0.58 5.88; H9 2.58 0.17 4.33; C10 -0.42 1.93 4.79; H11 -0.31 2.29 5.83; H12 0.26 2.54 4.18; H13 -1.45 2.17 4.48; H(l) -3.07 -0.22 2.52; H(l) -0.77 -3.63 2.58; H(l) 3.65 -0.30 2.16"}, "notes": ["Al(CH3)3* is bound differently on the clean face (Al to 2 Al and 1 Ta; C to 1 Al (×2)), so the two faces' values are of unlike states."], "doubts": ["Some of these results are doubtful; see the notes after them."], "notes_on_the_results": {"doubts": ["In rev-vdW-DF2 1 of 5 starts of Al(CH3)3* didn't stay as they were. The lowest of those moved an atom of the surface by 2.4 Å, 0.53 eV above the given state.", "On PET-MAD 6 of 56 starts of Al(CH3)3* broke up, so it may split where it reaches the slab, as most of those starts put it in a ready hole in the layer. Its state is only the lowest that stayed whole.", "In rev-vdW-DF2 2 of 5 starts of Al(CH3)3* on the clean face didn't stay as they were. The lowest of those became Al(CH3)2* + CH3*, 0.03 eV above the given state, which may be short-lived."]}, "run_times": ["a search for a fragment's layers with the learned potential PET-MAD (172 atoms): 5,309 s on 16 vCPUs (AMD EPYC).", "anneals by molecular dynamics, and relaxations with a learned potential, and not DFT (132 atoms): 122 s on one shared H100.", "relaxations with a learned potential, and not DFT, 2 runs (132 to 145 atoms): 1 to 7 s each on one shared H100.", "rev-vdW-DF2 relaxation of a slab in our DFT code, 9 runs (132 to 145 atoms): 141 to 924 s each on 16 vCPUs (AMD EPYC, Intel Xeon).", "rev-vdW-DF2 single point on a slab in our DFT code, with a search for lower electronic states, 6 runs (132 to 145 atoms): 26 to 383 s each on 16 vCPUs (AMD EPYC, Intel Xeon).", "a search for a fragment's poses with the learned potential PET-MAD (97 atoms): 1,366 s on 16 vCPUs (Intel Xeon).", "a search for a fragment's poses among spectators with the learned potential PET-MAD (145 atoms): 1,244 s on 16 vCPUs (AMD EPYC).", "r²SCAN+rVV10 single point on a slab in our DFT code, with a search for lower electronic states, 4 runs (132 to 145 atoms): 155 to 265 s each on 16 vCPUs (AMD EPYC, Intel Xeon).", "optB88-vdW single point on a slab in our DFT code, with a search for lower electronic states, 4 runs (132 to 145 atoms): 63 to 86 s each on 16 vCPUs (AMD EPYC).", "RPBE single point on a slab in our DFT code, with a search for lower electronic states, 4 runs (132 to 145 atoms): 46 to 79 s each on 16 vCPUs (AMD EPYC).", "rev-vdW-DF2 force constants of an adsorbate by finite differences in our DFT code, 3 runs (145 atoms): 385 to 1,289 s each on 16 vCPUs (AMD EPYC, Intel Xeon).", "rev-vdW-DF2 relaxation with a molecule's height held in our DFT code, with the learned potential PET-MAD choosing the steps, 2 runs (145 atoms): 189 to 293 s each on 16 vCPUs (AMD EPYC)."]}